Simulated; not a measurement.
{"formula": "Zn4TeSe3", "space_group": "P-43m", "property": "point defect", "of": {"defect": "Al on Zn's site"}, "method": {"name": "HSE06 supercell at one k-point, with the atoms relaxed from where r²SCAN+rVV10 left them after a search in PBEsol, and corrected for its size, with r²SCAN+rVV10's changes of energy in a larger supercell of 96 atoms", "program": "VASP 6.6.1, with our DFT code for the band gap and the permittivities, and pydefect 0.10.1 for the correction", "known_error": "Twenty donors' levels were 0.13 eV from measured ones on average, but the eight deeper than 0.1 eV were 0.3 off and the worst 1.2; those tests had no larger supercell and no relaxation in the hybrid."}, "notes": ["Charges from +1 to −1 were calculated, in a supercell of 48 atoms whose images lie 10.0 Å apart. There, at one mean-value k-point, away from Γ, VASP relaxed ten defect structures with PBEsol, and then, with r²SCAN+rVV10, the best at each charge that the defect held. A relaxation stops, often at its first step in the second functional, once it is predicted to gain under 4 meV more in the first or 8 meV in the second, and that gain is counted. One that runs out of steps may have up to 50 meV left. The size correction (after Kumagai and Oba) uses a static permittivity of 9.7.", "Only the nearest neighbours are listed, so longer bonds may be left out.", "A shallow level's depth isn't the hybrid's own, since the model takes its mass and permittivity from the study in r²SCAN.", "The remaining notes are on the crystal's structure and ground state.", "The gap in r²SCAN+rVV10 is typically 20 to 30% too narrow, by our tests.", "With spin–orbit coupling a gap in r²SCAN+rVV10 is usually too narrow, so it needn't be nearer the real one than the gap without."], "values": {"host_band_gap_eV": 2.13, "stable_charges": [1, 0], "transition_levels": [{"charges": "+1/0", "above_valence_band_eV": 2.11, "below_conduction_band_eV": 0.02, "kind": "shallow donor"}]}, "structure": {"cell": {"a": 5.754}, "sites": [["Zn", "4e", 0.2591, 0.2591, 0.2591], ["Te", "1a", 0, 0, 0], ["Se", "3c", 0, 0.5, 0.5]], "relaxed_in": "r²SCAN+rVV10", "starting_structure": "an ordered model of a disordered alloy, made by putting other elements into a structure from the Materials Project or the Crystallography Open Database and relaxing it with the learned potential PET-OMat"}, "ground_state": {"method": "r²SCAN+rVV10", "program": "our DFT code", "energy_above_hull_meV_per_atom": 20, "magnetic_order": "none"}, "notes_on_the_results": {"notes": ["VASP then relaxed the perfect cell and three of the defect's structures in HSE06, on the same lattice but without dispersion forces. The perfect cell's atoms hardly moved. The valence-band top is the perfect cell's highest level, moved by r²SCAN's step from its k-point to the true top, and the gap of 2.1 eV is HSE06's by our DFT code. These values leave out spin–orbit coupling, which narrows the ground state's gap by 0.17 eV.", "With r²SCAN+rVV10, VASP also relaxed the states that are stable or nearly so in a larger supercell, of 96 atoms whose images lie 14.1 Å apart, and corrected them likewise. That changed their energies by −0.01 eV at +1. HSE06 wasn't run in that cell, and its energies at those charges are given the same changes.", "As the Fermi level rises through the gap, the defect's charge goes from +1 to 0. (+1/0) is shallow: no deeper state of its electron was found, and a hydrogen-like model with a calculated band mass of 0.14 free-electron masses binds it by roughly 0.021 eV. No negative state was found to be stable in the gap (though the crossing (+1/−1) lies only 0.37 eV inside the conduction band).", "Counting from the valence-band top, the study from r²SCAN+rVV10's energies, in the same gap, has (+1/0) shallow, about 0.021 eV from the conduction-band bottom by a hydrogen-like model.", "At a charge of +1, it has 3 Se at 2.41 Å and 1 Te at 2.57 Å, where Zn had 3 Se at 2.46 Å and 1 Te at 2.58 Å.", "At a charge of −1 it can rearrange, but the best such structure that was found misses being stable by 0.77 eV where it comes nearest: it has 1 Zn at 2.47 Å, 3 Se at 2.50 Å and 1 Te at 2.87 Å, where Zn had 3 Se at 2.46 Å and 1 Te at 2.58 Å, and lies 0.6 Å off the site, and one Zn atom has moved 1.2 Å towards the defect's site.", "The defect's own relaxation in HSE06 gained 0.00 eV at +1, 0.01 eV at 0 and 0.01 eV at −1."]}, "run_times": {"this_property": ["Our DFT code, r²SCAN single point, 2 runs (8 atoms): 8 s (54 k-points) and 8 s (256 k-points) on 4 vCPUs (AMD EPYC).", "Our DFT code, r²SCAN single point with band energies, 3 runs (8 atoms): from 7 s (54 k-points, bands at 3 k-points) to 10 s (54 k-points, bands at 36 k-points) on 4 vCPUs (AMD EPYC), summing to 25 s.", "Our DFT code, HSE06 single point (8 atoms, 54 k-points): 17 s on 16 vCPUs (AMD EPYC).", "Our DFT code, r²SCAN DFPT Γ-point phonons, permittivity and Born charges with their ground state (8 atoms, 5×5×5 k-mesh, 7×7×7 k-mesh for the density and further k-points of its own for the field's response): 40 s on 16 vCPUs (AMD EPYC).", "pydefect, finite-size charge corrections, 17 runs: 2 to 4 s each on 4 vCPUs, summing to 45 s.", "Its runs, timed or not, include those on the perfect crystal, and the semilocal search for the defect's structures."]}}